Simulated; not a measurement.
{"formula": "Sb2Te3", "space_group": "C2/m", "property": "point defect", "of": {"defect": "Sn on Sb's site", "site": ["Sb", "4i", 0.0185, 0, 0.2855]}, "method": {"name": "HSE06 supercell at one k-point, with the atoms held where r²SCAN+rVV10 left them after a search in PBEsol, and corrected for its size", "program": "VASP 6.6.1, with our DFT code for the band gap and the permittivities, our DFT code for the step to the valence-band top, and pydefect 0.10.1 for the correction", "known_error": "Twenty donors' levels were 0.13 eV from measured ones on average, but the eight deeper than 0.1 eV were 0.3 off and the worst 1.2. Any check of this hybrid's levels against measurement, here or in the notes, used r²SCAN's step from the supercell's highest filled level to the valence-band top. None was repeated with the hybrid's own step, which is used here. That step is calculated in our DFT code, and is taken to be the same in VASP."}, "notes": ["Charges from +1 to −1 were calculated, in a supercell of 50 atoms whose images lie 10.2 Å apart. There, at one mean-value k-point, away from Γ, VASP relaxed eight defect structures with PBEsol, and then, with r²SCAN+rVV10, the best at each charge that the defect held. A relaxation stops, often at its first step in the second functional, once it is predicted to gain under 4 meV more in the first or 8 meV in the second, and that gain is counted. One that runs out of steps may have up to 50 meV left. The size correction (after Kumagai and Oba) uses a static permittivity of 17 to 183 by axis, from our DFT code's perturbation theory with r²SCAN. That functional gives this crystal a direct gap of only 0.43 eV, so the permittivity is a rough one, from a coarse k-mesh that avoids the points of high symmetry. Of two sites it is on the one that is lowest at a charge of −1, by 0.02 eV in PBEsol. Its other charges were started only there, and on another site its levels may differ.", "Only the nearest neighbours are listed, so longer bonds may be left out.", "The remaining notes are on the crystal's structure and ground state.", "Without spin–orbit coupling, a narrow gap in r²SCAN+rVV10 of a compound of Sb, Te, Hg or Tl can be too wide as well as too narrow.", "With spin–orbit coupling a gap in r²SCAN+rVV10 is usually too narrow, so it needn't be nearer the real one than the gap without."], "caution": "Some of these results are doubtful; see the notes after them.", "values": {"host_band_gap_eV": 0.52, "stable_charges": [1, -1], "further_charges_may_be_stable": true, "transition_levels": [{"charges": "+1/-1", "above_valence_band_eV": 0.1, "below_conduction_band_eV": 0.42}]}, "structure": {"cell": {"a": 15.457, "b": 4.247, "c": 10.175, "beta": 95.4}, "sites": [["Sb", "4i", 0.0185, 0, 0.2855], ["Sb", "4i", 0.2352, 0, 0.6837], ["Te", "4i", 0.1698, 0, 0.1454], ["Te", "4i", 0.3638, 0, 0.5035], ["Te", "4i", 0.427, 0, 0.1381]], "relaxed_in": "r²SCAN+rVV10", "starting_structure": "a calculated one from the Materials Project"}, "ground_state": {"method": "r²SCAN+rVV10", "program": "our DFT code", "energy_above_hull_meV_per_atom": null, "magnetic_order": "none"}, "notes_on_the_results": {"notes": ["VASP then ran HSE06 on three of the defect's structures and on the perfect cell, with the atoms held. Those are the states that were stable in r²SCAN or might become so, and the hybrid hasn't tested any other charge. The valence-band top is the perfect cell's highest level, moved by HSE06's own step from its k-point to the true top, and the gap of 0.5 eV is HSE06's by our DFT code. These values leave out spin–orbit coupling, which narrows the ground state's gap by 0.11 eV. The step from the perfect cell's highest filled level to the valence-band top is 0.30 eV, by two HSE06 runs in our DFT code on r²SCAN+rVV10's structures: the perfect supercell at its one k-point, and the crystal's own cell on a k-mesh. Having only one k-point shifts that level, usually downwards through the exact exchange, and counting the step from it cancels that error.", "As the Fermi level rises through the gap, the defect's charge goes from +1 to −1. (+1/−1) lies 0.10 eV above the valence-band top and 0.42 eV below the conduction-band bottom. It takes more than one electron at once, but there the charge 0 lies 0.10 eV higher by a hydrogen-like estimate, so near that a negative U isn't shown.", "Counting from the valence-band top, the study from r²SCAN+rVV10's energies, in the same gap, has (+1/−1) at 0.08 eV.", "At a charge of −1, it has 5 Te at 2.95 to 3.44 Å, where Sb had 5 Te at 2.85 to 3.42 Å, and lies 0.3 Å off the site. At a charge of +1, it has 5 Te at 2.90 to 3.43 Å, where Sb had 5 Te at 2.85 to 3.42 Å.", "The level (+1/−1) lies so near the valence-band top that the charge +1 may not be stable."]}, "run_times": {"this_property": ["Our DFT code, r²SCAN single point, 2 runs (10 atoms): 9 s (36 k-points) and 16 s (120 k-points) on 4 vCPUs (AMD EPYC).", "Our DFT code, r²SCAN single point with band energies, 4 runs (10 atoms, 81 k-points): from 7 s (bands at 68 k-points) to 13 s (bands at 132 k-points) on 16 vCPUs (AMD EPYC), summing to 39 s.", "Our DFT code, r²SCAN single point with band energies, 3 runs (10 atoms): from 7 s (60 k-points, bands at 4 k-points) to 18 s (81 k-points, bands at 30 k-points) on 4 vCPUs (AMD EPYC), summing to 38 s.", "Our DFT code, HSE06 single point with band energies (10 atoms, 60 k-points, bands at 11 k-points): 5.7 min on 16 vCPUs (AMD EPYC).", "Our DFT code, r²SCAN DFPT permittivity and Born charges with their ground state (10 atoms, 30 k-points): 2.9 min on 16 vCPUs (AMD EPYC).", "Our DFT code, r²SCAN DFPT Γ-point phonons with their ground state (10 atoms, 30 k-points): 6.9 min on 16 vCPUs (AMD EPYC).", "pydefect, finite-size charge corrections, 9 runs: 2 to 5 s each on 4 vCPUs, summing to 26 s.", "Our DFT code, HSE06 single point of the perfect supercell for the step to the valence-band top (50 atoms, 1 k-point): 73 s on 16 vCPUs (Intel Xeon).", "Our DFT code, HSE06 single point with band edges for the step to the valence-band top (10 atoms, 72 k-points): 1.8 min on 16 vCPUs (Intel Xeon).", "Its runs, timed or not, include those on the perfect crystal, and the semilocal search for the defect's structures."]}}